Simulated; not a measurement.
{"material": "amorphous Y₀.₆Si₀.₄O₁.₂₄N₀.₃₁ on 4H-SiC", "family": "amorphous insulators on GaN and silicon carbide", "design": {"channel": "4H-SiC", "host": "Y", "guest": "Si", "share": 0.4, "nitrogen": 0.2}, "what": "one periodic stack of amorphous Y₀.₆Si₀.₄O₁.₂₄N₀.₃₁ and 4H-SiC(0001), with two interfaces", "formula": "Y24C120H24N14O59Si136", "method": "Quenched from the melt with the learned potential PET-MAD, and partly relaxed in r²SCAN with the channel's inner planes held. The barriers use this stack's line-up, HSE06 edges for the channel, and dielectric-dependent PBE0 edges for the vibrating glass. The channel is two mirrored halves, whose backs are capped with hydrogen and face each other across a gap.", "check_against_measurements": {"summary": "Barriers for holes were compared with 18 photoemission values from three groups, mostly of simple oxides on GaN. A change of insulator within one group's values was 0.63 eV off, against 1.03 eV for predicting no change, but among the metal oxides alone it was hardly better than predicting no change. Barriers for electrons failed the same check (1.6 eV off, no better than no change), and oxynitrides, the interface's own dipole and the other properties are unchecked.", "properties": {"barrier for holes": {"bar": "missed, with an error in a change of 0.63 eV, where 0.5 was allowed and predicting no change gives 1.03", "least_change_taken_as_resolved": "0.65 eV"}}, "failed": {"barrier for electrons": "an error in a change of 1.63 eV, against a bar of 0.50 and 1.60 for predicting no change"}}, "known_limit": "Against 12 measured cases on GaN and SiC, ten of this method's conduction edges were within about 0.8 eV, as often high as low. MgO's was about 3 eV too low, and that of an oxide of Al and Ti 1.5 eV too high. So a change in the barrier for electrons between insulators was no better than predicting none.", "caveats": ["By our own rule, a cell is partly crystallised if its cations' strongest Bragg peak is over half a perfect crystal's. Glassy ones have 0.15 to 0.4 of it, and some lie between.", "The hybrid's gaps of these glasses can miss those of real films by about 2 eV either way. Silica's is 9.9 eV against a measured 8.9 (Afanas'ev and Stesmans, 2000), and MgO's barriers on GaN are 2.3 eV for holes and 0.1 for electrons, against a measured 1.2 and 2.8 (Supardan and colleagues, 2019)."], "quench_ps": 13.8, "partly_crystallised": false, "strongest_bragg_peak_of_the_cations": 0.19, "barriers_ev": {"electrons": 1.357, "holes": 0.998}, "r2scan_gap_at_one_k_point_ev": 2.332, "largest_force_left_ev_angstrom": 0.047, "structure_from_learned_potential": {"lattice_angstrom": [[9.228, 5.328, 0.0], [-9.228, 5.328, 0.0], [0.0, 0.0, 46.001]], "sites_fractional": [["Si", 0.9991, 0.4989, 0.5972], ["Si", 0.1657, 0.8393, 0.5961], ["Si", 0.9986, 0.0023, 0.5934], ["Si", 0.1664, 0.3351, 0.5938], ["Si", 0.3359, 0.6663, 0.5956], ["Si", 0.3318, 0.1667, 0.5935], ["Si", 0.4998, 0.4998, 0.5956], ["Si", 0.6667, 0.8364, 0.5958], ["Si", 0.4971, 0.9982, 0.5972], ["Si", 0.6659, 0.34, 0.5954], ["Si", 0.8362, 0.6736, 0.5968], ["Si", 0.8307, 0.1701, 0.5977], ["C", 0.1671, 0.6692, 0.5844], ["C", 0.3334, 0.0001, 0.5818], ["C", 0.1664, 0.1694, 0.5808], ["C", 0.3345, 0.501, 0.5814], ["C", 0.4986, 0.8341, 0.5824], ["C", 0.4991, 0.3347, 0.5818], ["C", 0.6666, 0.6674, 0.5828], ["C", 0.8323, 0.0046, 0.5824], ["C", 0.6639, 0.1691, 0.5837], ["C", 0.8349, 0.5039, 0.583], ["C", 0.0002, 0.8355, 0.5812], ["C", 0.9984, 0.3337, 0.5825], ["Si", 0.1667, 0.6674, 0.5417], ["Si", 0.3334, 0.9995, 0.5408], ["Si", 0.1664, 0.1672, 0.5401], ["Si", 0.334, 0.5005, 0.5405], ["Si", 0.4995, 0.8334, 0.5411], ["Si", 0.5001, 0.3337, 0.5406], ["Si", 0.6667, 0.6667, 0.5413], ["Si", 0.833, 0.0012, 0.5411], ["Si", 0.6661, 0.167, 0.5416], ["Si", 0.8337, 0.5007, 0.5414], ["Si", 0.9999, 0.8332, 0.5406], ["Si", 0.9991, 0.333, 0.5411], ["C", 0.1667, 0.5, 0.5274], ["C", 0.3333, 0.8333, 0.5274], ["C", 0.1667, 1.0, 0.5274], ["C", 0.3333, 0.3333, 0.5274], ["C", 0.5, 0.6667, 0.5274], ["C", 0.5, 0.1667, 0.5274], ["C", 0.6667, 0.5, 0.5274], ["C", 0.8333, 0.8333, 0.5274], ["C", 0.6667, 1.0, 0.5274], ["C", 0.8333, 0.3333, 0.5274], ["C", 0.0, 0.6667, 0.5274], ["C", 0.0, 0.1667, 0.5274], ["Si", 0.1667, 0.5, 0.4863], ["Si", 0.3333, 0.8333, 0.4863], ["Si", 0.1667, 1.0, 0.4863], ["Si", 0.3333, 0.3333, 0.4863], ["Si", 0.5, 0.6667, 0.4863], ["Si", 0.5, 0.1667, 0.4863], ["Si", 0.6667, 0.5, 0.4863], ["Si", 0.8333, 0.8333, 0.4863], ["Si", 0.6667, 1.0, 0.4863], ["Si", 0.8333, 0.3333, 0.4863], ["Si", 0.0, 0.6667, 0.4863], ["Si", 0.0, 0.1667, 0.4863], ["C", 0.1667, 0.6667, 0.4726], ["C", 0.3333, 0.0, 0.4726], ["C", 0.1667, 0.1667, 0.4726], ["C", 0.3333, 0.5, 0.4726], ["C", 0.5, 0.8333, 0.4726], ["C", 0.5, 0.3333, 0.4726], ["C", 0.6667, 0.6667, 0.4726], ["C", 0.8333, 0.0, 0.4726], ["C", 0.6667, 0.1667, 0.4726], ["C", 0.8333, 0.5, 0.4726], ["C", 0.0, 0.8333, 0.4726], ["C", 0.0, 0.3333, 0.4726], ["Si", 0.1667, 0.6667, 0.4315], ["Si", 0.3333, 0.0, 0.4315], ["Si", 0.1667, 0.1667, 0.4315], ["Si", 0.3333, 0.5, 0.4315], ["Si", 0.5, 0.8333, 0.4315], ["Si", 0.5, 0.3333, 0.4315], ["Si", 0.6667, 0.6667, 0.4315], ["Si", 0.8333, 0.0, 0.4315], ["Si", 0.6667, 0.1667, 0.4315], ["Si", 0.8333, 0.5, 0.4315], ["Si", 0.0, 0.8333, 0.4315], ["Si", 0.0, 0.3333, 0.4315], ["C", 1.0, 0.5, 0.418], ["C", 0.1667, 0.8333, 0.418], ["C", 0.0, 0.0, 0.418], ["C", 0.1667, 0.3333, 0.418], ["C", 0.3333, 0.6667, 0.418], ["C", 0.3333, 0.1667, 0.418], ["C", 0.5, 0.5, 0.418], ["C", 0.6667, 0.8333, 0.418], ["C", 0.5, 1.0, 0.418], ["C", 0.6667, 0.3333, 0.418], ["C", 0.8333, 0.6667, 0.418], ["C", 0.8333, 0.1667, 0.418], ["Si", 1.0, 0.5, 0.3768], ["Si", 0.1667, 0.8333, 0.3768], ["Si", 0.0, 0.0, 0.3768], ["Si", 0.1667, 0.3333, 0.3768], ["Si", 0.3333, 0.6667, 0.3768], ["Si", 0.3333, 0.1667, 0.3768], ["Si", 0.5, 0.5, 0.3768], ["Si", 0.6667, 0.8333, 0.3768], ["Si", 0.5, 1.0, 0.3768], ["Si", 0.6667, 0.3333, 0.3768], ["Si", 0.8333, 0.6667, 0.3768], ["Si", 0.8333, 0.1667, 0.3768], ["C", 0.1667, 0.6667, 0.3631], ["C", 0.3333, 0.0, 0.3631], ["C", 0.1667, 0.1667, 0.3631], ["C", 0.3333, 0.5, 0.3631], ["C", 0.5, 0.8333, 0.3631], ["C", 0.5, 0.3333, 0.3631], ["C", 0.6667, 0.6667, 0.3631], ["C", 0.8333, 0.0, 0.3631], ["C", 0.6667, 0.1667, 0.3631], ["C", 0.8333, 0.5, 0.3631], ["C", 0.0, 0.8333, 0.3631], ["C", 0.0, 0.3333, 0.3631], ["H", 0.1667, 0.6667, 0.3398], ["H", 0.3333, 0.0, 0.3398], ["H", 0.1667, 0.1667, 0.3398], ["H", 0.3333, 0.5, 0.3398], ["H", 0.5, 0.8333, 0.3398], ["H", 0.5, 0.3333, 0.3398], ["H", 0.6667, 0.6667, 0.3398], ["H", 0.8333, 0.0, 0.3398], ["H", 0.6667, 0.1667, 0.3398], ["H", 0.8333, 0.5, 0.3398], ["H", 0.0, 0.8333, 0.3398], ["H", 0.0, 0.3333, 0.3398], ["Si", 0.9991, 0.5042, 0.0017], ["Si", 0.1628, 0.833, 0.9992], ["Si", 0.9967, 0.9998, 0.0015], ["Si", 0.1625, 0.3362, 0.9982], ["Si", 0.339, 0.669, 0.9992], ["Si", 0.329, 0.1702, 0.9977], ["Si", 0.499, 0.5015, 0.9999], ["Si", 0.668, 0.8354, 0.9996], ["Si", 0.5021, 0.0085, 0.9965], ["Si", 0.6681, 0.3379, 0.0011], ["Si", 0.8314, 0.6715, 0.0001], ["Si", 0.8321, 0.169, 0.0022], ["C", 0.1703, 0.6695, 0.013], ["C", 0.3323, 0.002, 0.0109], ["C", 0.163, 0.1693, 0.0129], ["C", 0.3312, 0.4997, 0.0132], ["C", 0.502, 0.8402, 0.0119], ["C", 0.4986, 0.3346, 0.0127], ["C", 0.665, 0.6682, 0.0141], ["C", 0.8317, 0.0012, 0.0141], ["C", 0.6643, 0.1685, 0.0142], ["C", 0.8332, 0.5056, 0.0141], ["C", 0.9996, 0.8355, 0.0144], ["C", 0.9992, 0.3371, 0.0138], ["Si", 0.168, 0.6674, 0.0545], ["Si", 0.3334, 0.0003, 0.0536], ["Si", 0.1663, 0.1674, 0.0543], ["Si", 0.3327, 0.4997, 0.0544], ["Si", 0.5005, 0.8351, 0.0539], ["Si", 0.4994, 0.3335, 0.0543], ["Si", 0.6664, 0.6668, 0.0548], ["Si", 0.8327, 0.9997, 0.0551], ["Si", 0.6653, 0.1661, 0.0549], ["Si", 0.8331, 0.5012, 0.0551], ["Si", 0.0002, 0.8338, 0.0551], ["Si", 0.0004, 0.3342, 0.055], ["C", 0.1667, 0.5, 0.0683], ["C", 0.3333, 0.8333, 0.0683], ["C", 0.1667, 1.0, 0.0683], ["C", 0.3333, 0.3333, 0.0683], ["C", 0.5, 0.6667, 0.0683], ["C", 0.5, 0.1667, 0.0683], ["C", 0.6667, 0.5, 0.0683], ["C", 0.8333, 0.8333, 0.0683], ["C", 0.6667, 1.0, 0.0683], ["C", 0.8333, 0.3333, 0.0683], ["C", 0.0, 0.6667, 0.0683], ["C", 0.0, 0.1667, 0.0683], ["Si", 0.1667, 0.5, 0.1095], ["Si", 0.3333, 0.8333, 0.1095], ["Si", 0.1667, 1.0, 0.1095], ["Si", 0.3333, 0.3333, 0.1095], ["Si", 0.5, 0.6667, 0.1095], ["Si", 0.5, 0.1667, 0.1095], ["Si", 0.6667, 0.5, 0.1095], ["Si", 0.8333, 0.8333, 0.1095], ["Si", 0.6667, 1.0, 0.1095], ["Si", 0.8333, 0.3333, 0.1095], ["Si", 0.0, 0.6667, 0.1095], ["Si", 0.0, 0.1667, 0.1095], ["C", 0.1667, 0.6667, 0.1232], ["C", 0.3333, 0.0, 0.1232], ["C", 0.1667, 0.1667, 0.1232], ["C", 0.3333, 0.5, 0.1232], ["C", 0.5, 0.8333, 0.1232], ["C", 0.5, 0.3333, 0.1232], ["C", 0.6667, 0.6667, 0.1232], ["C", 0.8333, 0.0, 0.1232], ["C", 0.6667, 0.1667, 0.1232], ["C", 0.8333, 0.5, 0.1232], ["C", 0.0, 0.8333, 0.1232], ["C", 0.0, 0.3333, 0.1232], ["Si", 0.1667, 0.6667, 0.1642], ["Si", 0.3333, 0.0, 0.1642], ["Si", 0.1667, 0.1667, 0.1642], ["Si", 0.3333, 0.5, 0.1642], ["Si", 0.5, 0.8333, 0.1642], ["Si", 0.5, 0.3333, 0.1642], ["Si", 0.6667, 0.6667, 0.1642], ["Si", 0.8333, 0.0, 0.1642], ["Si", 0.6667, 0.1667, 0.1642], ["Si", 0.8333, 0.5, 0.1642], ["Si", 0.0, 0.8333, 0.1642], ["Si", 0.0, 0.3333, 0.1642], ["C", 1.0, 0.5, 0.1778], ["C", 0.1667, 0.8333, 0.1778], ["C", 0.0, 0.0, 0.1778], ["C", 0.1667, 0.3333, 0.1778], ["C", 0.3333, 0.6667, 0.1778], ["C", 0.3333, 0.1667, 0.1778], ["C", 0.5, 0.5, 0.1778], ["C", 0.6667, 0.8333, 0.1778], ["C", 0.5, 1.0, 0.1778], ["C", 0.6667, 0.3333, 0.1778], ["C", 0.8333, 0.6667, 0.1778], ["C", 0.8333, 0.1667, 0.1778], ["Si", 1.0, 0.5, 0.2189], ["Si", 0.1667, 0.8333, 0.2189], ["Si", 0.0, 0.0, 0.2189], ["Si", 0.1667, 0.3333, 0.2189], ["Si", 0.3333, 0.6667, 0.2189], ["Si", 0.3333, 0.1667, 0.2189], ["Si", 0.5, 0.5, 0.2189], ["Si", 0.6667, 0.8333, 0.2189], ["Si", 0.5, 1.0, 0.2189], ["Si", 0.6667, 0.3333, 0.2189], ["Si", 0.8333, 0.6667, 0.2189], ["Si", 0.8333, 0.1667, 0.2189], ["C", 0.1667, 0.6667, 0.2326], ["C", 0.3333, 0.0, 0.2326], ["C", 0.1667, 0.1667, 0.2326], ["C", 0.3333, 0.5, 0.2326], ["C", 0.5, 0.8333, 0.2326], ["C", 0.5, 0.3333, 0.2326], ["C", 0.6667, 0.6667, 0.2326], ["C", 0.8333, 0.0, 0.2326], ["C", 0.6667, 0.1667, 0.2326], ["C", 0.8333, 0.5, 0.2326], ["C", 0.0, 0.8333, 0.2326], ["C", 0.0, 0.3333, 0.2326], ["H", 0.1667, 0.6667, 0.2559], ["H", 0.3333, 0.0, 0.2559], ["H", 0.1667, 0.1667, 0.2559], ["H", 0.3333, 0.5, 0.2559], ["H", 0.5, 0.8333, 0.2559], ["H", 0.5, 0.3333, 0.2559], ["H", 0.6667, 0.6667, 0.2559], ["H", 0.8333, 0.0, 0.2559], ["H", 0.6667, 0.1667, 0.2559], ["H", 0.8333, 0.5, 0.2559], ["H", 0.0, 0.8333, 0.2559], ["H", 0.0, 0.3333, 0.2559], ["O", 0.8238, 0.1742, 0.9666], ["Y", 0.4348, 0.9651, 0.7477], ["Y", 0.7359, 0.1511, 0.8185], ["O", 0.1432, 0.3332, 0.9625], ["Y", 0.7656, 0.7341, 0.8708], ["O", 0.6793, 0.6415, 0.797], ["Si", 0.8341, 0.8352, 0.9467], ["N", 0.1599, 0.0525, 0.678], ["O", 0.0176, 0.0062, 0.6288], ["O", 0.4623, 0.317, 0.8312], ["N", 0.8624, 0.8806, 0.9113], ["O", 0.6526, 0.6115, 0.7413], ["O", 0.5114, 0.6594, 0.915], ["Si", 0.0254, 0.0484, 0.6983], ["Y", 0.4407, 0.7642, 0.8847], ["O", 0.21, 0.903, 0.8123], ["O", 0.6959, 0.558, 0.6768], ["O", 0.0324, 0.5675, 0.7723], ["Si", 0.986, 0.662, 0.9495], ["N", 0.3917, 0.3597, 0.7332], ["O", 0.2896, 0.6972, 0.8235], ["Y", 0.3834, 0.8028, 0.6745], ["N", 0.1921, 0.8895, 0.7345], ["Si", 0.1617, 0.559, 0.8444], ["N", 0.4926, 0.9496, 0.7993], ["N", 0.4804, 0.4809, 0.6342], ["O", 0.7169, 0.8708, 0.7701], ["O", 0.5607, 0.997, 0.9015], ["O", 0.374, 0.7566, 0.7282], ["Y", 0.9434, 0.6038, 0.6666], ["O", 0.8267, 0.1858, 0.6333], ["O", 0.7259, 0.5342, 0.8505], ["Si", 0.2174, 0.305, 0.7418], ["O", 0.8292, 0.3633, 0.6852], ["N", 0.9871, 0.6233, 0.9148], ["O", 0.931, 0.6409, 0.7181], ["O", 0.1634, 0.8663, 0.6324], ["Y", 0.4326, 0.1397, 0.8683], ["O", 0.5438, 0.2085, 0.7398], ["Si", 0.3308, 0.4898, 0.6462], ["O", 0.6501, 0.2519, 0.8496], ["N", 0.8345, 0.0815, 0.8513], ["Si", 0.745, 0.7325, 0.7666], ["O", 0.4704, 0.0166, 0.6943], ["O", 0.5835, 0.7468, 0.8527], ["O", 0.3162, 0.8117, 0.9199], ["O", 0.3701, 0.6693, 0.9638], ["O", 0.6703, 0.8447, 0.6303], ["O", 0.5504, 0.7461, 0.6865], ["Y", 0.0288, 0.4231, 0.9225], ["O", 0.0516, 0.0359, 0.8157], ["Y", 0.9999, 0.319, 0.6657], ["Y", 0.9708, 0.0547, 0.7738], ["Y", 0.3378, 0.1402, 0.7111], ["N", 0.926, 0.8006, 0.7659], ["Y", 0.0733, 0.1999, 0.8531], ["O", 0.1958, 0.6133, 0.8776], ["O", 0.9855, 0.7936, 0.8468], ["O", 0.3131, 0.1512, 0.629], ["O", 0.4916, 0.9896, 0.6328], ["O", 0.685, 0.3342, 0.9656], ["O", 0.9118, 0.0809, 0.6808], ["O", 0.9941, 0.5208, 0.9657], ["Si", 0.5812, 0.4289, 0.6552], ["O", 0.2043, 0.2756, 0.7777], ["O", 0.1768, 0.4367, 0.7373], ["N", 0.531, 0.0455, 0.9579], ["Y", 0.5385, 0.7526, 0.8061], ["Si", 0.1649, 0.0189, 0.6437], ["Y", 0.6305, 0.1671, 0.6639], ["Si", 0.1105, 0.947, 0.8331], ["Y", 0.44, 0.5931, 0.7229], ["O", 0.9968, 0.4892, 0.6325], ["O", 0.9192, 0.2193, 0.789], ["Si", 0.346, 0.8765, 0.8209], ["O", 0.9272, 0.8729, 0.7083], ["N", 0.673, 0.8158, 0.9618], ["Si", 0.5117, 0.6641, 0.9497], ["O", 0.1517, 0.6487, 0.6818], ["O", 0.6543, 0.3585, 0.632], ["Y", 0.6771, 0.4248, 0.7198], ["O", 0.1867, 0.4256, 0.8357], ["O", 0.1342, 0.8065, 0.9638], ["N", 0.8474, 0.6887, 0.962], ["O", 0.9729, 0.9837, 0.965], ["Y", 0.4645, 0.4088, 0.7831], ["O", 0.1948, 0.0528, 0.8609], ["O", 0.3533, 0.0627, 0.9116], ["Y", 0.1414, 0.16, 0.9358], ["Y", 0.7527, 0.8075, 0.668], ["Y", 0.137, 0.6337, 0.7297], ["Si", 0.701, 0.2038, 0.9508], ["Y", 0.119, 0.434, 0.7878], ["O", 0.3424, 0.6413, 0.6318], ["Y", 0.909, 0.6174, 0.8039], ["O", 0.8465, 0.6869, 0.6321], ["O", 0.3124, 0.1757, 0.9633], ["O", 0.7824, 0.258, 0.9198], ["Y", 0.8049, 0.0716, 0.8983], ["O", 0.7032, 0.3982, 0.8004], ["O", 0.517, 0.2957, 0.6788], ["Si", 0.4363, 0.9799, 0.9257], ["O", 0.3987, 0.5691, 0.7796], ["O", 0.3665, 0.9164, 0.856], ["N", 0.0524, 0.2439, 0.9009], ["O", 0.1809, 0.3537, 0.6302], ["Si", 0.6386, 0.3836, 0.8334], ["N", 0.0943, 0.1408, 0.7291], ["O", 0.501, 0.5179, 0.9643], ["Si", 0.0067, 0.8095, 0.7331], ["O", 0.0087, 0.5208, 0.8312], ["O", 0.2856, 0.4693, 0.6793], ["Y", 0.1437, 0.8024, 0.8915]]}, "structure_after_r2scan": {"lattice_angstrom": [[9.228, 5.328, 0.0], [-9.228, 5.328, 0.0], [0.0, 0.0, 46.001]], "sites_fractional": [["Si", 0.9994, 0.4961, 0.5973], ["Si", 0.1664, 0.8366, 0.5959], ["Si", 0.9997, 0.0001, 0.5937], ["Si", 0.1673, 0.3327, 0.5938], ["Si", 0.3367, 0.6636, 0.5959], ["Si", 0.332, 0.1639, 0.5936], ["Si", 0.501, 0.4968, 0.5959], ["Si", 0.6673, 0.8342, 0.5965], ["Si", 0.497, 0.9954, 0.5972], ["Si", 0.6666, 0.3368, 0.5953], ["Si", 0.8371, 0.6709, 0.597], ["Si", 0.8318, 0.1671, 0.5975], ["C", 0.168, 0.6668, 0.5845], ["C", 0.3339, 0.9981, 0.5816], ["C", 0.1669, 0.1674, 0.5808], ["C", 0.3354, 0.4987, 0.5815], ["C", 0.4994, 0.8316, 0.5825], ["C", 0.4996, 0.3319, 0.5817], ["C", 0.6672, 0.6656, 0.5831], ["C", 0.833, 0.0017, 0.5825], ["C", 0.6649, 0.1668, 0.5837], ["C", 0.8352, 0.5016, 0.583], ["C", 0.0005, 0.8333, 0.5812], ["C", 0.9994, 0.3316, 0.5824], ["Si", 0.1669, 0.667, 0.5418], ["Si", 0.3335, 0.9991, 0.5409], ["Si", 0.1664, 0.1668, 0.5403], ["Si", 0.3343, 0.5001, 0.5407], ["Si", 0.4996, 0.8329, 0.5414], ["Si", 0.5, 0.3332, 0.5407], ["Si", 0.6668, 0.6663, 0.5416], ["Si", 0.8331, 0.0006, 0.5413], ["Si", 0.6662, 0.1665, 0.5417], ["Si", 0.8339, 0.5004, 0.5415], ["Si", 0.9998, 0.8328, 0.5407], ["Si", 0.9992, 0.3326, 0.5412], ["C", 0.1667, 0.5, 0.5274], ["C", 0.3333, 0.8333, 0.5274], ["C", 0.1667, 1.0, 0.5274], ["C", 0.3333, 0.3333, 0.5274], ["C", 0.5, 0.6667, 0.5274], ["C", 0.5, 0.1667, 0.5274], ["C", 0.6667, 0.5, 0.5274], ["C", 0.8333, 0.8333, 0.5274], ["C", 0.6667, 1.0, 0.5274], ["C", 0.8333, 0.3333, 0.5274], ["C", 0.0, 0.6667, 0.5274], ["C", 0.0, 0.1667, 0.5274], ["Si", 0.1667, 0.5, 0.4863], ["Si", 0.3333, 0.8333, 0.4863], ["Si", 0.1667, 1.0, 0.4863], ["Si", 0.3333, 0.3333, 0.4863], ["Si", 0.5, 0.6667, 0.4863], ["Si", 0.5, 0.1667, 0.4863], ["Si", 0.6667, 0.5, 0.4863], ["Si", 0.8333, 0.8333, 0.4863], ["Si", 0.6667, 1.0, 0.4863], ["Si", 0.8333, 0.3333, 0.4863], ["Si", 0.0, 0.6667, 0.4863], ["Si", 0.0, 0.1667, 0.4863], ["C", 0.1667, 0.6667, 0.4726], ["C", 0.3333, 0.0, 0.4726], ["C", 0.1667, 0.1667, 0.4726], ["C", 0.3333, 0.5, 0.4726], ["C", 0.5, 0.8333, 0.4726], ["C", 0.5, 0.3333, 0.4726], ["C", 0.6667, 0.6667, 0.4726], ["C", 0.8333, 0.0, 0.4726], ["C", 0.6667, 0.1667, 0.4726], ["C", 0.8333, 0.5, 0.4726], ["C", 0.0, 0.8333, 0.4726], ["C", 0.0, 0.3333, 0.4726], ["Si", 0.1667, 0.6667, 0.4315], ["Si", 0.3333, 0.0, 0.4315], ["Si", 0.1667, 0.1667, 0.4315], ["Si", 0.3333, 0.5, 0.4315], ["Si", 0.5, 0.8333, 0.4315], ["Si", 0.5, 0.3333, 0.4315], ["Si", 0.6667, 0.6667, 0.4315], ["Si", 0.8333, 0.0, 0.4315], ["Si", 0.6667, 0.1667, 0.4315], ["Si", 0.8333, 0.5, 0.4315], ["Si", 0.0, 0.8333, 0.4315], ["Si", 0.0, 0.3333, 0.4315], ["C", 1.0, 0.5, 0.418], ["C", 0.1667, 0.8333, 0.418], ["C", 0.0, 0.0, 0.418], ["C", 0.1667, 0.3333, 0.418], ["C", 0.3333, 0.6667, 0.418], ["C", 0.3333, 0.1667, 0.418], ["C", 0.5, 0.5, 0.418], ["C", 0.6667, 0.8333, 0.418], ["C", 0.5, 1.0, 0.418], ["C", 0.6667, 0.3333, 0.418], ["C", 0.8333, 0.6667, 0.418], ["C", 0.8333, 0.1667, 0.418], ["Si", 1.0, 0.5, 0.3768], ["Si", 0.1667, 0.8333, 0.3768], ["Si", 0.0, 0.0, 0.3768], ["Si", 0.1667, 0.3333, 0.3768], ["Si", 0.3333, 0.6667, 0.3768], ["Si", 0.3333, 0.1667, 0.3768], ["Si", 0.5, 0.5, 0.3768], ["Si", 0.6667, 0.8333, 0.3768], ["Si", 0.5, 1.0, 0.3768], ["Si", 0.6667, 0.3333, 0.3768], ["Si", 0.8333, 0.6667, 0.3768], ["Si", 0.8333, 0.1667, 0.3768], ["C", 0.1667, 0.6667, 0.3631], ["C", 0.3333, 0.0, 0.3631], ["C", 0.1667, 0.1667, 0.3631], ["C", 0.3333, 0.5, 0.3631], ["C", 0.5, 0.8333, 0.3631], ["C", 0.5, 0.3333, 0.3631], ["C", 0.6667, 0.6667, 0.3631], ["C", 0.8333, 0.0, 0.3631], ["C", 0.6667, 0.1667, 0.3631], ["C", 0.8333, 0.5, 0.3631], ["C", 0.0, 0.8333, 0.3631], ["C", 0.0, 0.3333, 0.3631], ["H", 0.1667, 0.6667, 0.3398], ["H", 0.3333, 0.0, 0.3398], ["H", 0.1667, 0.1667, 0.3398], ["H", 0.3333, 0.5, 0.3398], ["H", 0.5, 0.8333, 0.3398], ["H", 0.5, 0.3333, 0.3398], ["H", 0.6667, 0.6667, 0.3398], ["H", 0.8333, 0.0, 0.3398], ["H", 0.6667, 0.1667, 0.3398], ["H", 0.8333, 0.5, 0.3398], ["H", 0.0, 0.8333, 0.3398], ["H", 0.0, 0.3333, 0.3398], ["Si", 0.9991, 0.5016, 0.0013], ["Si", 0.1631, 0.8305, 0.9992], ["Si", 0.9966, 0.9974, 0.0014], ["Si", 0.1629, 0.3341, 0.9985], ["Si", 0.3391, 0.666, 0.9997], ["Si", 0.3298, 0.1675, 0.9977], ["Si", 0.4993, 0.4985, 0.0006], ["Si", 0.6676, 0.8321, 0.9997], ["Si", 0.5026, 0.0047, 0.9969], ["Si", 0.6679, 0.3344, 0.0008], ["Si", 0.8317, 0.6686, 0.0002], ["Si", 0.8328, 0.1671, 0.0021], ["C", 0.1702, 0.667, 0.0129], ["C", 0.3325, 0.9994, 0.0109], ["C", 0.1634, 0.1668, 0.0129], ["C", 0.3314, 0.4972, 0.0137], ["C", 0.502, 0.8374, 0.0123], ["C", 0.4992, 0.3319, 0.0128], ["C", 0.6656, 0.6659, 0.0144], ["C", 0.8318, 0.9994, 0.0141], ["C", 0.6648, 0.1661, 0.0143], ["C", 0.8329, 0.5024, 0.014], ["C", 0.0001, 0.8334, 0.0144], ["C", 0.9992, 0.3352, 0.0138], ["Si", 0.1679, 0.6669, 0.0544], ["Si", 0.3333, 0.9996, 0.0535], ["Si", 0.1662, 0.1668, 0.0542], ["Si", 0.3324, 0.499, 0.0545], ["Si", 0.5005, 0.8346, 0.054], ["Si", 0.4996, 0.3329, 0.0543], ["Si", 0.6667, 0.6664, 0.0549], ["Si", 0.8325, 0.9993, 0.055], ["Si", 0.6654, 0.1658, 0.0549], ["Si", 0.8329, 0.5006, 0.0549], ["Si", 0.0003, 0.8334, 0.0549], ["Si", 0.0004, 0.334, 0.0548], ["C", 0.1667, 0.5, 0.0683], ["C", 0.3333, 0.8333, 0.0683], ["C", 0.1667, 1.0, 0.0683], ["C", 0.3333, 0.3333, 0.0683], ["C", 0.5, 0.6667, 0.0683], ["C", 0.5, 0.1667, 0.0683], ["C", 0.6667, 0.5, 0.0683], ["C", 0.8333, 0.8333, 0.0683], ["C", 0.6667, 1.0, 0.0683], ["C", 0.8333, 0.3333, 0.0683], ["C", 0.0, 0.6667, 0.0683], ["C", 0.0, 0.1667, 0.0683], ["Si", 0.1667, 0.5, 0.1095], ["Si", 0.3333, 0.8333, 0.1095], ["Si", 0.1667, 1.0, 0.1095], ["Si", 0.3333, 0.3333, 0.1095], ["Si", 0.5, 0.6667, 0.1095], ["Si", 0.5, 0.1667, 0.1095], ["Si", 0.6667, 0.5, 0.1095], ["Si", 0.8333, 0.8333, 0.1095], ["Si", 0.6667, 1.0, 0.1095], ["Si", 0.8333, 0.3333, 0.1095], ["Si", 0.0, 0.6667, 0.1095], ["Si", 0.0, 0.1667, 0.1095], ["C", 0.1667, 0.6667, 0.1232], ["C", 0.3333, 0.0, 0.1232], ["C", 0.1667, 0.1667, 0.1232], ["C", 0.3333, 0.5, 0.1232], ["C", 0.5, 0.8333, 0.1232], ["C", 0.5, 0.3333, 0.1232], ["C", 0.6667, 0.6667, 0.1232], ["C", 0.8333, 0.0, 0.1232], ["C", 0.6667, 0.1667, 0.1232], ["C", 0.8333, 0.5, 0.1232], ["C", 0.0, 0.8333, 0.1232], ["C", 0.0, 0.3333, 0.1232], ["Si", 0.1667, 0.6667, 0.1642], ["Si", 0.3333, 0.0, 0.1642], ["Si", 0.1667, 0.1667, 0.1642], ["Si", 0.3333, 0.5, 0.1642], ["Si", 0.5, 0.8333, 0.1642], ["Si", 0.5, 0.3333, 0.1642], ["Si", 0.6667, 0.6667, 0.1642], ["Si", 0.8333, 0.0, 0.1642], ["Si", 0.6667, 0.1667, 0.1642], ["Si", 0.8333, 0.5, 0.1642], ["Si", 0.0, 0.8333, 0.1642], ["Si", 0.0, 0.3333, 0.1642], ["C", 1.0, 0.5, 0.1778], ["C", 0.1667, 0.8333, 0.1778], ["C", 0.0, 0.0, 0.1778], ["C", 0.1667, 0.3333, 0.1778], ["C", 0.3333, 0.6667, 0.1778], ["C", 0.3333, 0.1667, 0.1778], ["C", 0.5, 0.5, 0.1778], ["C", 0.6667, 0.8333, 0.1778], ["C", 0.5, 1.0, 0.1778], ["C", 0.6667, 0.3333, 0.1778], ["C", 0.8333, 0.6667, 0.1778], ["C", 0.8333, 0.1667, 0.1778], ["Si", 1.0, 0.5, 0.2189], ["Si", 0.1667, 0.8333, 0.2189], ["Si", 0.0, 0.0, 0.2189], ["Si", 0.1667, 0.3333, 0.2189], ["Si", 0.3333, 0.6667, 0.2189], ["Si", 0.3333, 0.1667, 0.2189], ["Si", 0.5, 0.5, 0.2189], ["Si", 0.6667, 0.8333, 0.2189], ["Si", 0.5, 1.0, 0.2189], ["Si", 0.6667, 0.3333, 0.2189], ["Si", 0.8333, 0.6667, 0.2189], ["Si", 0.8333, 0.1667, 0.2189], ["C", 0.1667, 0.6667, 0.2326], ["C", 0.3333, 0.0, 0.2326], ["C", 0.1667, 0.1667, 0.2326], ["C", 0.3333, 0.5, 0.2326], ["C", 0.5, 0.8333, 0.2326], ["C", 0.5, 0.3333, 0.2326], ["C", 0.6667, 0.6667, 0.2326], ["C", 0.8333, 0.0, 0.2326], ["C", 0.6667, 0.1667, 0.2326], ["C", 0.8333, 0.5, 0.2326], ["C", 0.0, 0.8333, 0.2326], ["C", 0.0, 0.3333, 0.2326], ["H", 0.1667, 0.6667, 0.2559], ["H", 0.3333, 0.0, 0.2559], ["H", 0.1667, 0.1667, 0.2559], ["H", 0.3333, 0.5, 0.2559], ["H", 0.5, 0.8333, 0.2559], ["H", 0.5, 0.3333, 0.2559], ["H", 0.6667, 0.6667, 0.2559], ["H", 0.8333, 0.0, 0.2559], ["H", 0.6667, 0.1667, 0.2559], ["H", 0.8333, 0.5, 0.2559], ["H", 0.0, 0.8333, 0.2559], ["H", 0.0, 0.3333, 0.2559], ["O", 0.8255, 0.1722, 0.9665], ["Y", 0.4412, 0.9487, 0.7481], ["Y", 0.7435, 0.1381, 0.8175], ["O", 0.1447, 0.3299, 0.9629], ["Y", 0.7761, 0.7139, 0.8724], ["O", 0.6909, 0.6225, 0.798], ["Si", 0.8333, 0.8307, 0.9468], ["N", 0.1641, 0.0423, 0.6783], ["O", 0.0199, 0.0043, 0.6291], ["O", 0.4759, 0.302, 0.8306], ["N", 0.86, 0.8721, 0.9114], ["O", 0.6577, 0.5875, 0.7428], ["O", 0.5066, 0.6423, 0.9158], ["Si", 0.0289, 0.0347, 0.6988], ["Y", 0.4471, 0.7484, 0.8842], ["O", 0.2162, 0.8804, 0.8129], ["O", 0.6967, 0.544, 0.6771], ["O", 0.0459, 0.555, 0.7727], ["Si", 0.9864, 0.6598, 0.9491], ["N", 0.3964, 0.3429, 0.7327], ["O", 0.303, 0.6807, 0.8256], ["Y", 0.3902, 0.7879, 0.6757], ["N", 0.1991, 0.8747, 0.7341], ["Si", 0.1706, 0.5405, 0.8453], ["N", 0.5009, 0.9311, 0.7996], ["N", 0.4819, 0.4739, 0.6347], ["O", 0.7223, 0.849, 0.7705], ["O", 0.5655, 0.9817, 0.902], ["O", 0.3785, 0.7405, 0.728], ["Y", 0.9476, 0.596, 0.6669], ["O", 0.8292, 0.1786, 0.6332], ["O", 0.7385, 0.5154, 0.8511], ["Si", 0.2233, 0.2882, 0.742], ["O", 0.8328, 0.3522, 0.6851], ["N", 0.9875, 0.6238, 0.9143], ["O", 0.9356, 0.6241, 0.7183], ["O", 0.1634, 0.8618, 0.6321], ["Y", 0.4431, 0.1262, 0.8692], ["O", 0.548, 0.1938, 0.7406], ["Si", 0.333, 0.4839, 0.6463], ["O", 0.6585, 0.2327, 0.8505], ["N", 0.843, 0.0721, 0.8508], ["Si", 0.7537, 0.7129, 0.7673], ["O", 0.4809, 0.0044, 0.6949], ["O", 0.5959, 0.7288, 0.8538], ["O", 0.323, 0.7938, 0.9201], ["O", 0.3722, 0.665, 0.9645], ["O", 0.6702, 0.8408, 0.6311], ["O", 0.5588, 0.7323, 0.6875], ["Y", 0.0268, 0.4182, 0.9213], ["O", 0.0611, 0.0189, 0.816], ["Y", 0.0003, 0.3069, 0.6656], ["Y", 0.9781, 0.0372, 0.7745], ["Y", 0.3417, 0.122, 0.7114], ["N", 0.9344, 0.7833, 0.7658], ["Y", 0.0788, 0.1834, 0.8538], ["O", 0.1977, 0.595, 0.8786], ["O", 0.993, 0.7765, 0.8471], ["O", 0.3132, 0.1475, 0.629], ["O", 0.4904, 0.9856, 0.6326], ["O", 0.6835, 0.3266, 0.9654], ["O", 0.9163, 0.0704, 0.6817], ["O", 0.9937, 0.5178, 0.9652], ["Si", 0.5808, 0.417, 0.6553], ["O", 0.2135, 0.2592, 0.7779], ["O", 0.1837, 0.4205, 0.738], ["N", 0.5334, 0.0367, 0.9582], ["Y", 0.5502, 0.7347, 0.8072], ["Si", 0.1665, 0.0137, 0.6437], ["Y", 0.6326, 0.155, 0.6634], ["Si", 0.1189, 0.9289, 0.8333], ["Y", 0.4485, 0.5787, 0.724], ["O", 0.9961, 0.4824, 0.6325], ["O", 0.928, 0.2035, 0.7885], ["Si", 0.3557, 0.859, 0.8215], ["O", 0.9329, 0.8573, 0.7079], ["N", 0.6719, 0.8103, 0.962], ["Si", 0.5114, 0.6573, 0.9502], ["O", 0.1556, 0.6393, 0.6816], ["O", 0.6559, 0.3514, 0.6318], ["Y", 0.6809, 0.4079, 0.7196], ["O", 0.1978, 0.4087, 0.8366], ["O", 0.1353, 0.803, 0.9637], ["N", 0.8485, 0.686, 0.9622], ["O", 0.9722, 0.9811, 0.965], ["Y", 0.4723, 0.3906, 0.7829], ["O", 0.2037, 0.0318, 0.8613], ["O", 0.3542, 0.0409, 0.9117], ["Y", 0.144, 0.1591, 0.9363], ["Y", 0.7571, 0.7951, 0.6674], ["Y", 0.1418, 0.6157, 0.7296], ["Si", 0.7007, 0.197, 0.9505], ["Y", 0.1275, 0.4171, 0.7883], ["O", 0.3455, 0.6363, 0.6321], ["Y", 0.921, 0.602, 0.8045], ["O", 0.8478, 0.6819, 0.6324], ["O", 0.315, 0.1717, 0.9632], ["O", 0.7799, 0.25, 0.9193], ["Y", 0.8086, 0.063, 0.8975], ["O", 0.7219, 0.3777, 0.8015], ["O", 0.5182, 0.2814, 0.6785], ["Si", 0.4407, 0.9624, 0.9262], ["O", 0.4097, 0.5537, 0.7799], ["O", 0.3768, 0.9029, 0.8563], ["N", 0.0538, 0.2377, 0.9008], ["O", 0.1824, 0.3498, 0.6303], ["Si", 0.6515, 0.366, 0.8337], ["N", 0.0972, 0.124, 0.7298], ["O", 0.502, 0.5126, 0.9651], ["Si", 0.0134, 0.794, 0.7328], ["O", 0.0198, 0.5017, 0.831], ["O", 0.2902, 0.4661, 0.6796], ["Y", 0.1572, 0.7979, 0.8917]]}, "definitions": "The barrier for holes is the channel's valence edge less the insulator's, and that for electrons is the insulator's conduction edge less the channel's. By our own rule, the glass's valence edge passes over one filled level for every 20 anions, which in oxides usually puts it 0.2 to 0.7 eV under the highest, and with nitrogen can put it further. Its conduction edge passes over up to as many empty levels that are spread over fewer than ten atoms.", "run_times": ["r²SCAN and HSE06 on the channel's crystal (8 atoms): 8 s on 16 vCPUs (Intel Xeon).", "melt, quench and vibrations of the glass with PET-MAD, 6 runs (107 atoms): 1,632 to 2,508 s each on 4 vCPUs (AMD EPYC).", "r²SCAN relaxation of the glass in the DFT code, 6 runs (107 atoms): 101 to 307 s each on 16 vCPUs (AMD EPYC, Intel Xeon).", "levels of the glass in the DFT code, once with HSE06 and twice with dielectric-dependent PBE0, 6 runs (107 atoms): 181 to 461 s each on 16 vCPUs (AMD EPYC, Intel Xeon).", "melt and quench of the insulator on the channel with PET-MAD, 10 runs (281 atoms): 1,162 to 1,492 s each on 16 vCPUs (AMD EPYC).", "r²SCAN relaxation of the stack in the DFT code, 10 runs (377 atoms): 168 to 832 s each on 16 vCPUs (AMD EPYC, Intel Xeon)."]}